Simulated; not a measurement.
{"material": "amorphous SiO₂/largely crystalline HfO₂ with an oxide layer of 75% Ca and 25% V", "family": "dipole layers between amorphous silica and largely crystalline hafnia", "design": {"dopant": "Ca", "codopant": "V", "share": 25}, "added_cations_1e14_per_cm2": {"Ca": 5.44, "V": 1.81}, "method": "Learned potentials made this structure. NEP89 quenched the two films, and PET-MAD relaxed them, and then, with every mass set to 25 u, melted the middle of the stack at 5000 K, held it at 3200 K for 4.5 ps, cooled it to 1400 K in 9 ps and then to 100 K, and relaxed it. r²SCAN at 500 eV (PAW, Γ point, dipole correction) then relaxed it for up to 12 steps, towards 0.12 eV/Å. Atoms tagged 0 stayed where the potentials put them, and those tagged 2 moved as one body. The undoped stacks' and crystalline oxides' values were calculated beforehand in the DFT code, with the same PAW files. A threshold shift is the vacuum step of a blank, which is the same stack with a layer of HfO₂, less this stack's.", "check_against_measurements": "This method missed its check: for six elements, differences between mean shifts were 0.32 V off, where 0.25 was allowed and predicting no change gives 0.44. That supports a large change's direction, and not its size. The other quantities are unchecked. No measured shift was compared for Ca. No measured shift was compared for V.", "limits": "There is no silicon channel, gate metal or fixed charge, and the layer was put at the interface by hand. The potentials have no explicit long-range electrostatics. PET-MAD's energies favour large dipoles more than r²SCAN's do, so it probably exaggerates differences between layers. The slab's free faces can set its gap. The melt's height is fixed by an assumed volume for each oxide, which the added thickness mostly repeats.", "note": "This is one small glass. Its step scatters from glass to glass by 0.6 to 1.2 V, depending on the layer, so only the mean of many is a prediction. A state's shares are as the DFT code divides it among the atoms, and another division would give other shares.", "zero_of_the_shifts": "The blank only adds HfO₂ to HfO₂, which should shift nothing, yet its vacuum step lies 0.26 ± 0.05 V from that of the stack with no layer, for an unknown cause. So the zero of these shifts is unsure by about that much, and those from the blank were mostly more negative than the measured ones.", "threshold_shift_of_all_cells_V": {"mean": -0.585, "standard_error": 0.078, "cells": 127, "mean_from_the_stack_with_no_layer": -0.326}, "r2SCAN": {"vacuum_step_hafnia_less_silica_eV": -0.611, "slab_gap_eV": 3.013, "highest_filled_state_shares": {"O": 0.95, "Si": 0.0, "Hf": 0.05, "V": 0.0, "Ca": 0.0}, "lowest_empty_state_shares": {"O": 0.28, "Si": 0.02, "Hf": 0.0, "V": 0.69, "Ca": 0.01}, "threshold_shift_V": -1.388, "largest_force_left_eV_per_angstrom": 0.061, "dopants": {"Ca": {"effective_coordination_number": 4.74, "oxygen_bond_angstrom": 2.341, "share_of_its_oxygens_on_Si": 0.19, "share_of_its_oxygens_on_Hf": 0.62}, "V": {"effective_coordination_number": 3.62, "oxygen_bond_angstrom": 1.694, "share_of_its_oxygens_on_Si": 0.5, "share_of_its_oxygens_on_Hf": 0.0}}, "Si_O_Si_bridges": 44, "oxygens_on_one_Si": 8, "O_O_bonds": 0}, "HSE06_on_that_structure": {"vacuum_step_hafnia_less_silica_eV": -0.719, "slab_gap_eV": 4.32}, "structure_from_the_learned_potentials": {"cell_angstrom": [10.5, 10.5, 29.0], "elements": "O O O O Si O O Si O O O Si O O Si O O Si O O O O O O O O O O Si O Si O Si O O Si O Si O O O O Si O Si O O Si O O Si Si Si O O Si O O O O O Si Si O Si Si O Si Si Si O O O O O O O O O O O Hf Hf O Hf Hf O O O O O O O O O O O O O Hf O Hf O Hf O O O Hf O O O O Hf O O O O O Hf O Hf O Hf Hf Hf Hf Hf Hf Hf Hf O O O Hf Hf O O Hf O O O Hf O Hf O V O Ca Ca Ca Ca O O O Ca V O O Ca O O O O", "tags": "1011110101001111001100110100100110001000100101010101011100000001010010011121111122212121112221212222221212111222111122121121111121221222222211121111111111111111111", "positions_angstrom": [[1.254, 1.7, 10.126], [8.316, 8.392, 5.498], [4.116, 5.633, 12.566], [2.82, 1.303, 12.34], [2.623, 2.115, 10.981], [8.071, 3.466, 14.398], [6.318, 6.711, 5.319], [4.531, 4.857, 13.955], [1.421, 1.264, 5.573], [6.294, 0.708, 10.39], [6.534, 1.057, 5.998], [5.37, 5.598, 6.011], [4.107, 9.805, 10.252], [4.04, 5.434, 9.89], [6.82, 0.768, 11.941], [0.992, 6.033, 11.521], [9.181, 1.003, 5.64], [1.27, 0.757, 8.87], [7.345, 2.291, 12.169], [10.476, 3.997, 12.744], [0.269, 9.429, 5.774], [5.67, 9.144, 5.806], [5.819, 0.221, 13.041], [3.248, 7.656, 8.628], [2.613, 5.385, 7.614], [3.353, 7.702, 11.116], [7.86, 4.992, 8.176], [8.038, 2.604, 7.356], [4.359, 6.391, 11.188], [3.978, 0.631, 5.774], [2.709, 4.539, 6.23], [8.582, 6.068, 10.178], [2.975, 8.72, 9.815], [3.137, 3.019, 6.527], [5.168, 0.045, 8.072], [8.206, 8.943, 8.398], [10.278, 8.686, 11.9], [0.126, 0.5, 6.157], [1.202, 4.577, 5.638], [2.591, 0.856, 7.943], [2.131, 3.664, 11.268], [9.595, 8.329, 7.82], [6.825, 8.054, 6.081], [1.635, 9.655, 9.509], [2.78, 1.459, 6.442], [3.949, 1.896, 9.994], [8.992, 4.563, 5.836], [7.475, 6.278, 11.366], [10.44, 6.802, 5.846], [5.5, 3.578, 13.553], [10.389, 5.257, 6.318], [8.73, 8.883, 11.521], [3.793, 6.082, 8.455], [8.157, 10.264, 12.17], [10.11, 4.087, 10.141], [7.059, 3.582, 13.105], [3.939, 5.173, 5.342], [8.042, 10.459, 7.833], [7.034, 8.044, 7.71], [0.086, 0.824, 7.769], [4.993, 6.322, 7.412], [9.786, 8.22, 6.204], [7.77, 4.099, 6.826], [8.297, 8.935, 9.979], [9.235, 4.966, 9.045], [4.873, 0.569, 9.612], [6.305, 4.276, 6.168], [5.329, 0.082, 6.448], [0.684, 4.442, 11.344], [7.97, 1.132, 6.721], [10.423, 5.112, 7.953], [7.955, 7.615, 12.228], [4.441, 5.297, 18.227], [10.456, 1.737, 14.131], [5.724, 7.103, 23.626], [1.823, 1.79, 18.035], [4.515, 3.519, 20.052], [6.972, 3.431, 19.286], [5.259, 8.892, 14.933], [6.956, 0.1, 18.812], [8.486, 1.851, 21.864], [1.766, 8.848, 23.253], [4.353, 0.099, 22.153], [10.483, 10.454, 16.38], [9.6, 3.601, 22.153], [6.034, 5.253, 19.436], [5.764, 5.346, 21.67], [9.807, 5.62, 17.836], [4.648, 2.062, 17.882], [7.039, 5.508, 17.69], [8.166, 7.097, 23.679], [2.914, 0.099, 23.677], [3.237, 5.35, 21.865], [9.772, 3.698, 20.003], [0.473, 7.101, 23.625], [3.052, 0.45, 15.46], [5.724, 3.599, 23.628], [0.516, 8.847, 21.668], [2.914, 3.599, 23.681], [1.766, 5.349, 23.253], [8.165, 0.098, 23.677], [7.018, 8.848, 23.254], [9.408, 1.874, 18.075], [1.766, 1.847, 23.253], [1.777, 3.587, 19.819], [0.514, 5.35, 21.666], [4.664, 0.076, 20.074], [0.424, 8.672, 19.561], [4.516, 7.217, 20.022], [3.237, 1.85, 21.864], [8.488, 8.848, 21.864], [8.486, 5.35, 21.863], [8.365, 7.031, 18.01], [7.419, 7.874, 16.416], [2.0, 5.204, 17.88], [9.744, 7.031, 20.026], [8.165, 3.6, 23.68], [5.764, 1.841, 21.671], [3.238, 7.066, 18.357], [0.514, 1.84, 21.669], [3.237, 3.559, 18.466], [4.888, 8.545, 17.822], [7.017, 1.847, 23.255], [5.806, 8.915, 19.561], [1.789, 0.104, 16.94], [0.555, 5.331, 19.46], [0.346, 2.048, 19.521], [5.403, 7.357, 16.076], [4.351, 3.6, 22.157], [5.812, 1.794, 19.494], [2.914, 7.098, 23.678], [5.765, 8.847, 21.67], [1.966, 9.045, 18.203], [9.603, 0.1, 22.152], [7.017, 5.349, 23.255], [3.237, 8.849, 21.863], [0.474, 3.601, 23.622], [4.352, 7.101, 22.154], [5.724, 0.1, 23.626], [0.473, 0.099, 23.625], [2.069, 8.088, 13.388], [8.743, 0.12, 17.448], [0.129, 3.922, 15.527], [9.602, 7.1, 22.151], [3.185, 4.317, 14.659], [0.738, 7.381, 12.735], [5.95, 6.715, 10.963], [1.621, 5.762, 15.617], [2.29, 2.279, 14.247], [5.249, 0.246, 16.438], [7.393, 9.359, 14.388], [10.272, 0.107, 19.977], [9.418, 8.804, 18.182], [10.5, 6.706, 14.03], [3.774, 9.78, 13.301], [9.866, 3.251, 14.205], [5.462, 5.841, 14.813], [7.052, 7.252, 19.54], [8.464, 3.8, 17.454], [1.723, 7.025, 19.704], [7.411, 4.946, 12.282], [7.476, 0.376, 16.01], [3.344, 7.083, 16.358]]}, "structure_after_r2SCAN": {"cell_angstrom": [10.5, 10.5, 29.0], "elements": "O O O O Si O O Si O O O Si O O Si O O Si O O O O O O O O O O Si O Si O Si O O Si O Si O O O O Si O Si O O Si O O Si Si Si O O Si O O O O O Si Si O Si Si O Si Si Si O O O O O O O O O O O Hf Hf O Hf Hf O O O O O O O O O O O O O Hf O Hf O Hf O O O Hf O O O O Hf O O O O O Hf O Hf O Hf Hf Hf Hf Hf Hf Hf Hf O O O Hf Hf O O Hf O O O Hf O Hf O V O Ca Ca Ca Ca O O O Ca V O O Ca O O O O", "tags": "1011110101001111001100110100100110001000100101010101011100000001010010011121111122212121112221212222221212111222111122121121111121221222222211121111111111111111111", "positions_angstrom": [[1.225, 1.717, 10.105], [8.316, 8.392, 5.498], [4.061, 5.637, 12.511], [2.751, 1.36, 12.304], [2.589, 2.162, 10.944], [8.012, 3.572, 14.412], [6.318, 6.711, 5.319], [4.431, 4.904, 13.927], [1.421, 1.264, 5.573], [6.265, 0.79, 10.351], [6.534, 1.057, 5.998], [5.37, 5.598, 6.011], [4.08, 9.836, 10.228], [4.03, 5.436, 9.883], [6.712, 0.816, 11.925], [0.899, 6.056, 11.401], [9.181, 1.003, 5.64], [1.27, 0.757, 8.87], [7.264, 2.319, 12.222], [10.423, 4.011, 12.68], [0.269, 9.429, 5.774], [5.67, 9.144, 5.806], [5.631, 0.26, 12.936], [3.252, 7.662, 8.611], [2.613, 5.385, 7.614], [3.331, 7.725, 11.092], [7.86, 4.992, 8.176], [8.038, 2.604, 7.356], [4.337, 6.417, 11.162], [3.978, 0.631, 5.774], [2.709, 4.539, 6.23], [8.569, 6.063, 10.178], [2.968, 8.732, 9.791], [3.137, 3.019, 6.527], [5.168, 0.045, 8.072], [8.206, 8.943, 8.398], [10.198, 8.768, 11.856], [0.126, 0.5, 6.157], [1.202, 4.577, 5.638], [2.591, 0.856, 7.943], [2.096, 3.713, 11.207], [9.595, 8.329, 7.82], [6.825, 8.054, 6.081], [1.624, 9.663, 9.497], [2.78, 1.459, 6.442], [3.915, 1.93, 9.966], [8.992, 4.563, 5.836], [7.441, 6.293, 11.344], [10.44, 6.802, 5.846], [5.437, 3.638, 13.589], [10.389, 5.257, 6.318], [8.633, 8.928, 11.529], [3.793, 6.082, 8.455], [8.017, 10.284, 12.174], [10.065, 4.035, 10.107], [6.985, 3.633, 13.124], [3.939, 5.173, 5.342], [8.042, 10.459, 7.833], [7.034, 8.044, 7.71], [0.086, 0.824, 7.769], [4.993, 6.322, 7.412], [9.786, 8.22, 6.204], [7.77, 4.099, 6.826], [8.235, 8.953, 9.976], [9.235, 4.966, 9.045], [4.845, 0.604, 9.593], [6.305, 4.276, 6.168], [5.329, 0.082, 6.448], [0.634, 4.453, 11.29], [7.97, 1.132, 6.721], [10.423, 5.112, 7.953], [7.905, 7.624, 12.208], [3.846, 5.466, 18.099], [10.214, 1.661, 13.838], [5.114, 7.307, 23.452], [1.29, 1.951, 17.919], [3.907, 3.684, 19.887], [6.354, 3.681, 19.08], [4.908, 8.963, 14.839], [6.393, 0.307, 18.669], [7.877, 2.056, 21.69], [1.157, 9.052, 23.078], [3.743, 0.304, 21.979], [9.99, 10.68, 16.268], [8.99, 3.806, 21.979], [5.419, 5.494, 19.296], [5.155, 5.55, 21.496], [9.156, 5.706, 17.688], [4.096, 2.258, 17.698], [6.368, 5.846, 17.505], [7.556, 7.302, 23.504], [2.304, 0.303, 23.503], [2.628, 5.554, 21.691], [9.185, 3.894, 19.864], [-0.137, 7.305, 23.45], [2.644, 0.531, 15.378], [5.114, 3.803, 23.454], [-0.094, 9.052, 21.493], [2.304, 3.803, 23.506], [1.156, 5.553, 23.078], [7.555, 0.303, 23.502], [6.409, 9.052, 23.08], [8.841, 2.155, 17.872], [1.157, 2.051, 23.078], [1.182, 3.798, 19.635], [-0.095, 5.554, 21.492], [4.077, 0.283, 19.89], [-0.106, 8.866, 19.397], [3.937, 7.408, 19.842], [2.627, 2.055, 21.69], [7.879, 9.053, 21.689], [7.876, 5.554, 21.688], [7.856, 7.222, 17.948], [7.012, 8.132, 16.335], [1.422, 5.406, 17.683], [9.171, 7.231, 19.833], [7.555, 3.805, 23.506], [5.155, 2.045, 21.496], [2.679, 7.262, 18.182], [-0.096, 2.045, 21.494], [2.647, 3.736, 18.291], [4.386, 8.732, 17.671], [6.407, 2.052, 23.08], [5.26, 9.131, 19.419], [1.304, 0.29, 16.812], [-0.033, 5.508, 19.272], [-0.249, 2.264, 19.344], [5.043, 7.448, 16.039], [3.742, 3.805, 21.982], [5.217, 2.011, 19.333], [2.304, 7.303, 23.504], [5.155, 9.051, 21.496], [1.455, 9.226, 18.047], [8.993, 0.304, 21.977], [6.407, 5.553, 23.08], [2.627, 9.053, 21.689], [-0.136, 3.805, 23.448], [3.742, 7.305, 21.979], [5.114, 0.304, 23.452], [-0.137, 0.304, 23.45], [1.942, 8.02, 13.312], [8.256, 0.333, 17.362], [0.304, 3.69, 15.326], [8.993, 7.304, 21.977], [3.072, 4.365, 14.588], [0.599, 7.388, 12.619], [5.923, 6.743, 10.925], [1.421, 5.803, 15.388], [2.121, 2.374, 14.166], [4.796, 0.328, 16.381], [7.051, 9.462, 14.383], [9.66, 0.313, 19.744], [8.941, 8.973, 18.0], [10.309, 6.681, 13.864], [3.552, 9.816, 13.226], [9.786, 3.191, 14.103], [5.288, 5.942, 14.782], [6.496, 7.471, 19.441], [7.71, 3.996, 17.21], [1.144, 7.201, 19.515], [7.337, 4.967, 12.262], [7.009, 0.584, 15.918], [2.965, 7.195, 16.193]]}, "run_times": ["melt and quench of 2 cells with the learned potential PET-MAD, 64 runs (163 atoms): 2,409 to 5,309 s each on 4 vCPUs (AMD EPYC, Intel Xeon).", "r²SCAN relaxation, 127 runs (163 atoms): 123 to 1,104 s each on 16 vCPUs (AMD EPYC, Intel Xeon).", "HSE06 single point, 4 runs (163 atoms): 705 to 958 s each on 16 vCPUs (AMD EPYC, Intel Xeon)."]}